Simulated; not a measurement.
{"formula": "LiSi2B", "space_group": "P4_2/nmc", "property": "surface energy and band edges", "of": {"face": "(1 0 0)", "terminations": ["Si, with LiB2 at 0.46 Å beneath it as cut", "LiSi2, with Si at 1.24 Å beneath it as cut"]}, "method": {"name": "r²SCAN on a slab, with HSE06 for the band edges that are marked so", "program": "dft", "known_error": "We haven't tested such a face's values against measurement."}, "notes": ["The surface stress is rough: in our test on one face of a metal, it went from 0.8 to 1.9 N/m with the mesh and the thickness.", "The cut breaks 26.6 Li–Si (2.72 to 2.84 Å), 6.6 Si–B (2.05 to 2.07 Å), 3.3 Li–B (2.33 Å) and 3.3 Si–Si (2.47 to 2.50 Å) bonds per nm², for the two new faces together.", "The slab's two sides differ, so its energy and stress are their means, and any pair of numbers is in the order of the terminations.", "The slab is bare and stoichiometric. A learned potential (PET-OMat) chose its cut and starting positions, from which r²SCAN relaxed it, with its middle held. A reconstruction may have been missed.", "The remaining notes are on the crystal's structure and ground state.", "The gap in r²SCAN is typically 20 to 30% too narrow, by our tests."], "caution": "Some of these results are doubtful; see the notes after them.", "values": {"mean_surface_energy_J_per_m2": 1.63, "ionisation_energy_eV": null, "electron_affinity_eV": null, "mean_tensile_surface_stress_averaged_over_directions_N_per_m": -0.1, "outer_atoms_move_out_from_slab_middle_A": [{"Si": -0.2}, {"Li": 0.03, "Si": -0.19}]}, "structure": {"origin_choice": 2, "cell": {"a": 6.821, "c": 8.825}, "sites": [["Li", "8g", 0.25, 0.5037, 0.077], ["Si", "8g", 0.25, 0.0692, 0.3639], ["Si", "8g", 0.25, 0.5668, 0.6203], ["B", "8f", 0.5083, 0.4917, 0.25]], "relaxed_in": "r²SCAN", "starting_structure": "a calculated one from the Materials Project", "slab": {"atoms": 96, "thickness_A": 20.5, "surface_cell": {"a": 6.82, "b": 8.83, "gamma": 90.0}}}, "ground_state": {"method": "r²SCAN", "program": "dft", "energy_above_hull_meV_per_atom": 5, "magnetic_order": "none"}, "notes_on_the_results": {"notes": ["Once relaxed, the slab seems to have an electric field inside, which tilts its levels from one face to the other. So its levels are unreliable, and aren't given as values.", "The slab has no gap, because its faces have states of their own or charge passes between them. Moments or a larger reconstruction could open a gap and lower the energy."]}, "run_times": {"this_property": ["The learned potential PET-OMat, first guess at the structure, which DFT may not use (32 atoms): 7 s on 4 vCPUs (Intel Xeon).", "The learned potential PET-OMat, screening and relaxations of candidate slabs, 4 runs: from 2.4 min (at most 128 atoms, 1 face) to 8.2 min (at most 128 atoms, 11 faces) on 16 vCPUs (AMD EPYC), summing to 19 min.", "r²SCAN relaxation in a fixed cell, 9 runs (cell with vacuum): from 21 s (64 atoms, 9 k-points, 10 steps) to 83 s (96 atoms, 30 k-points, 6 steps) on 16 vCPUs, summing to 7.3 min.", "r²SCAN single point, 14 runs: from 8 s (64 atoms, 9 k-points, cell with vacuum) to 2.0 min (96 atoms, 56 k-points, cell with vacuum) on 16 vCPUs, summing to 9.2 min.", "r²SCAN single point (32 atoms, 36 k-points): 12 s on 4 vCPUs (AMD EPYC).", "HSE06 single point with band energies (32 atoms, 32 k-points, bands at 3 k-points): 36 s on 16 vCPUs (AMD EPYC).", "r²SCAN single point with band energies, 2 runs (32 atoms, bands at 1 k-point): 8 s (3×3×3 k-mesh) and 9 s (32 k-points) on 4 vCPUs (AMD EPYC).", "HSE06 single point, 3 runs (64 atoms, cell with vacuum): from 54 s (9 k-points) to 3.4 min (6 k-points) on 16 vCPUs (AMD EPYC), summing to 5.7 min.", "Together these used 11 vCPU-hours.", "These runs were for 3 cuts of its faces together."]}}